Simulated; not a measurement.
{"series": "surface segregation, as the crystal changes (dopant: In; its sublattice: cation sites; face: (001)-c(4×4)β; cover: none)", "what_changes": "the crystal", "about": "These values are gathered from the members' own records, and the series may have further members that aren't given here. A pair of members is compared in the methods that have both. The methods disagree on it if two put it in opposite orders, each by more than any stated margin, and it's otherwise too close to tell if one is within that margin. Signs are counted likewise. A percentage is null where the mean size is within the margin. Agreement between methods doesn't show that they're right.", "quantities": [{"quantity": "the segregation energy from a deep layer to the lowest site in the outermost layer of the atoms that it replaces, with any cover left in place, in eV", "methods_and_checks": ["Plane-wave PAW DFT on slabs in the DFT code, with no zero-point terms. The structures were relaxed with r²SCAN+rVV10, and any other method is a single point on those. This sort of step missed our check against measurements. Against 6 measured segregation enthalpies on Si(001) and Ge(001), r²SCAN+rVV10 was off by 0.29 eV on average (53% of their mean size), and too low in 4. On the same structures the error was 0.30 eV (53%) in HSE06-D3(BJ), 0.26 eV (47%) in rev-vdW-DF2, 0.28 eV (51%) in RPBE. Of 9 differences over 0.3 eV between those cases, r²SCAN+rVV10 had the right sign in 8, and was off by 0.39 eV (72%) on average. The references are all one laboratory's, from growth that may not have reached equilibrium, and no compound was checked. RPBE has no dispersion term, so can put a state that dispersion binds, as it does a large adsorbed molecule, far too high. The methods' agreement is therefore also counted without it. "], "members": [{"member": "AlAs", "r²SCAN+rVV10": -0.22, "HSE06-D3(BJ)": -0.22, "rev-vdW-DF2": -0.23, "RPBE": -0.24, "ωB97M-V": -0.22}, {"member": "GaAs", "r²SCAN+rVV10": -0.26, "HSE06-D3(BJ)": -0.25, "rev-vdW-DF2": -0.22, "RPBE": -0.22, "ωB97M-V": -0.26}], "agreement": {"margin": 0.03, "all methods but RPBE": {"on_each_member's_sign": {"agree": 2, "disagree": 0}, "on_each_pair's_order": {"agree": 0, "disagree": 0, "too_close_to_tell": 1}}, "all methods": {"on_each_member's_sign": {"agree": 2, "disagree": 0}, "on_each_pair's_order": {"agree": 0, "disagree": 0, "too_close_to_tell": 1}}, "HSE06-D3(BJ) against r²SCAN+rVV10": {"on_each_member's_sign": {"agree": 2, "disagree": 0}, "on_each_pair's_order": {"agree": 0, "disagree": 0, "too_close_to_tell": 1}, "mean_difference": 0.005, "mean_absolute_difference_as_percent_of_the_mean_size": 2.1, "mean_absolute_difference_in_changes_between_members_as_percent_of_their_mean_size": 25.0}, "rev-vdW-DF2 against r²SCAN+rVV10": {"on_each_member's_sign": {"agree": 2, "disagree": 0}, "on_each_pair's_order": {"agree": 0, "disagree": 0, "too_close_to_tell": 1}, "mean_difference": 0.015, "mean_absolute_difference_as_percent_of_the_mean_size": 10.4, "mean_absolute_difference_in_changes_between_members_as_percent_of_their_mean_size": 125.0}, "ωB97M-V against r²SCAN+rVV10": {"on_each_member's_sign": {"agree": 2, "disagree": 0}, "on_each_pair's_order": {"agree": 1, "disagree": 0}, "mean_difference": 0.0, "mean_absolute_difference_as_percent_of_the_mean_size": 0.0, "mean_absolute_difference_in_changes_between_members_as_percent_of_their_mean_size": 0.0}, "RPBE against r²SCAN+rVV10": {"on_each_member's_sign": {"agree": 2, "disagree": 0}, "on_each_pair's_order": {"agree": 0, "disagree": 0, "too_close_to_tell": 1}, "mean_difference": 0.01, "mean_absolute_difference_as_percent_of_the_mean_size": 12.5, "mean_absolute_difference_in_changes_between_members_as_percent_of_their_mean_size": 150.0}}}, {"quantity": "the segregation energy from a deep layer to the lowest site in the second outermost layer of the atoms that it replaces, with any cover left in place, in eV", "methods_and_checks": ["Plane-wave PAW DFT on slabs in the DFT code, with no zero-point terms. The structures were relaxed with r²SCAN+rVV10, and any other method is a single point on those. This sort of step missed our check against measurements. Against 6 measured segregation enthalpies on Si(001) and Ge(001), r²SCAN+rVV10 was off by 0.29 eV on average (53% of their mean size), and too low in 4. On the same structures the error was 0.30 eV (53%) in HSE06-D3(BJ), 0.26 eV (47%) in rev-vdW-DF2, 0.28 eV (51%) in RPBE. Of 9 differences over 0.3 eV between those cases, r²SCAN+rVV10 had the right sign in 8, and was off by 0.39 eV (72%) on average. The references are all one laboratory's, from growth that may not have reached equilibrium, and no compound was checked. RPBE has no dispersion term, so can put a state that dispersion binds, as it does a large adsorbed molecule, far too high. The methods' agreement is therefore also counted without it. "], "members": [{"member": "AlAs", "r²SCAN+rVV10": -0.05, "HSE06-D3(BJ)": -0.04, "rev-vdW-DF2": -0.04, "RPBE": -0.05, "ωB97M-V": -0.04}, {"member": "GaAs", "r²SCAN+rVV10": -0.05, "HSE06-D3(BJ)": -0.04, "rev-vdW-DF2": -0.03, "RPBE": -0.03, "ωB97M-V": -0.05}], "agreement": {"margin": 0.03, "all methods but RPBE": {"on_each_member's_sign": {"agree": 1, "disagree": 0, "too_close_to_tell": 1}, "on_each_pair's_order": {"agree": 0, "disagree": 0, "too_close_to_tell": 1}}, "all methods": {"on_each_member's_sign": {"agree": 1, "disagree": 0, "too_close_to_tell": 1}, "on_each_pair's_order": {"agree": 0, "disagree": 0, "too_close_to_tell": 1}}, "HSE06-D3(BJ) against r²SCAN+rVV10": {"on_each_member's_sign": {"agree": 2, "disagree": 0}, "on_each_pair's_order": {"agree": 0, "disagree": 0, "too_close_to_tell": 1}, "mean_difference": 0.01, "mean_absolute_difference_as_percent_of_the_mean_size": 20.0, "mean_absolute_difference_in_changes_between_members_as_percent_of_their_mean_size": null}, "rev-vdW-DF2 against r²SCAN+rVV10": {"on_each_member's_sign": {"agree": 1, "disagree": 0, "too_close_to_tell": 1}, "on_each_pair's_order": {"agree": 0, "disagree": 0, "too_close_to_tell": 1}, "mean_difference": 0.015, "mean_absolute_difference_as_percent_of_the_mean_size": 30.0, "mean_absolute_difference_in_changes_between_members_as_percent_of_their_mean_size": null}, "ωB97M-V against r²SCAN+rVV10": {"on_each_member's_sign": {"agree": 2, "disagree": 0}, "on_each_pair's_order": {"agree": 0, "disagree": 0, "too_close_to_tell": 1}, "mean_difference": 0.005, "mean_absolute_difference_as_percent_of_the_mean_size": 10.0, "mean_absolute_difference_in_changes_between_members_as_percent_of_their_mean_size": null}, "RPBE against r²SCAN+rVV10": {"on_each_member's_sign": {"agree": 1, "disagree": 0, "too_close_to_tell": 1}, "on_each_pair's_order": {"agree": 0, "disagree": 0, "too_close_to_tell": 1}, "mean_difference": 0.01, "mean_absolute_difference_as_percent_of_the_mean_size": 20.0, "mean_absolute_difference_in_changes_between_members_as_percent_of_their_mean_size": null}}}]}